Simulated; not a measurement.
{"formula": "ZnS", "space_group": "P3m1", "property": "electric field gradients and quadrupole couplings", "method": {"name": "r²SCAN", "program": "dft", "known_error": "In our tests on 74 crystals, 83 quadrupole couplings of various elements lay typically 10% from the measured ones, and within 25% four times in five, though small ones can be far off."}, "notes": ["The gradients are for atoms at rest. Vzz is the tensor's principal value of largest size. A coupling is the size of eQVzz/h, for the isotope's tabulated quadrupole moment Q (Stone, IAEA, INDC(NDS)-0833, 2021). A site's number counts its element's sites in the structure's order.", "The remaining notes are on the crystal's structure and ground state.", "The gap in r²SCAN is typically 20 to 30% too narrow, by our tests."], "values": {"sites": {"Zn1": {"Vzz_1e21_V_per_m2": 0.024, "asymmetry": 0.0, "Vzz_axis": "along c (towards a neighbouring S)", "isotope": "67Zn", "quadrupole_coupling_size_MHz": 0.071, "highest_NQR_line_MHz": 0.021}, "Zn2": {"Vzz_1e21_V_per_m2": 0.045, "asymmetry": 0.0, "Vzz_axis": "along c (towards a neighbouring S)", "isotope": "67Zn", "quadrupole_coupling_size_MHz": 0.133, "highest_NQR_line_MHz": 0.04}, "Zn3": {"Vzz_1e21_V_per_m2": 0.022, "asymmetry": 0.0, "Vzz_axis": "along c (towards a neighbouring S)", "isotope": "67Zn", "quadrupole_coupling_size_MHz": 0.064, "highest_NQR_line_MHz": 0.019}, "Zn4": {"Vzz_1e21_V_per_m2": 0.04, "asymmetry": 0.0, "Vzz_axis": "along c (towards a neighbouring S)", "isotope": "67Zn", "quadrupole_coupling_size_MHz": 0.117, "highest_NQR_line_MHz": 0.035}, "Zn5": {"Vzz_1e21_V_per_m2": 0.009, "asymmetry": 0.0, "Vzz_axis": "along c (towards a neighbouring S)", "isotope": "67Zn", "quadrupole_coupling_size_MHz": 0.025, "highest_NQR_line_MHz": 0.008}, "Zn6": {"Vzz_1e21_V_per_m2": -0.076, "asymmetry": 0.0, "Vzz_axis": "along c (towards a neighbouring S)", "isotope": "67Zn", "quadrupole_coupling_size_MHz": 0.225, "highest_NQR_line_MHz": 0.067}, "Zn7": {"Vzz_1e21_V_per_m2": 0.011, "asymmetry": 0.0, "Vzz_axis": "along c (towards a neighbouring S)", "isotope": "67Zn", "quadrupole_coupling_size_MHz": 0.032, "highest_NQR_line_MHz": 0.009}, "Zn8": {"Vzz_1e21_V_per_m2": 0.012, "asymmetry": 0.0, "Vzz_axis": "along c (towards a neighbouring S)", "isotope": "67Zn", "quadrupole_coupling_size_MHz": 0.035, "highest_NQR_line_MHz": 0.01}, "Zn9": {"Vzz_1e21_V_per_m2": -0.084, "asymmetry": 0.0, "Vzz_axis": "along c (towards a neighbouring S)", "isotope": "67Zn", "quadrupole_coupling_size_MHz": 0.249, "highest_NQR_line_MHz": 0.075}, "Zn10": {"Vzz_1e21_V_per_m2": 0.012, "asymmetry": 0.0, "Vzz_axis": "along c (towards a neighbouring S)", "isotope": "67Zn", "quadrupole_coupling_size_MHz": 0.035, "highest_NQR_line_MHz": 0.01}, "Zn11": {"Vzz_1e21_V_per_m2": 0.03, "asymmetry": 0.0, "Vzz_axis": "along c (towards a neighbouring S)", "isotope": "67Zn", "quadrupole_coupling_size_MHz": 0.088, "highest_NQR_line_MHz": 0.026}, "Zn12": {"Vzz_1e21_V_per_m2": 0.044, "asymmetry": 0.0, "Vzz_axis": "along c (towards a neighbouring S)", "isotope": "67Zn", "quadrupole_coupling_size_MHz": 0.13, "highest_NQR_line_MHz": 0.039}, "Zn13": {"Vzz_1e21_V_per_m2": 0.025, "asymmetry": 0.0, "Vzz_axis": "along c (towards a neighbouring S)", "isotope": "67Zn", "quadrupole_coupling_size_MHz": 0.074, "highest_NQR_line_MHz": 0.022}, "Zn14": {"Vzz_1e21_V_per_m2": 0.033, "asymmetry": 0.0, "Vzz_axis": "along c (towards a neighbouring S)", "isotope": "67Zn", "quadrupole_coupling_size_MHz": 0.097, "highest_NQR_line_MHz": 0.029}, "Zn15": {"Vzz_1e21_V_per_m2": -0.078, "asymmetry": 0.0, "Vzz_axis": "along c (towards a neighbouring S)", "isotope": "67Zn", "quadrupole_coupling_size_MHz": 0.23, "highest_NQR_line_MHz": 0.069}, "Zn16": {"Vzz_1e21_V_per_m2": 0.007, "asymmetry": 0.0, "Vzz_axis": "along c (towards a neighbouring S)", "isotope": "67Zn", "quadrupole_coupling_size_MHz": 0.022, "highest_NQR_line_MHz": 0.006}, "Zn17": {"Vzz_1e21_V_per_m2": 0.013, "asymmetry": 0.0, "Vzz_axis": "along c (towards a neighbouring S)", "isotope": "67Zn", "quadrupole_coupling_size_MHz": 0.039, "highest_NQR_line_MHz": 0.012}, "Zn18": {"Vzz_1e21_V_per_m2": 0.011, "asymmetry": 0.0, "Vzz_axis": "along c (towards a neighbouring S)", "isotope": "67Zn", "quadrupole_coupling_size_MHz": 0.032, "highest_NQR_line_MHz": 0.01}, "Zn19": {"Vzz_1e21_V_per_m2": 0.013, "asymmetry": 0.0, "Vzz_axis": "along c (towards a neighbouring S)", "isotope": "67Zn", "quadrupole_coupling_size_MHz": 0.038, "highest_NQR_line_MHz": 0.011}, "Zn20": {"Vzz_1e21_V_per_m2": -0.088, "asymmetry": 0.0, "Vzz_axis": "along c (towards a neighbouring S)", "isotope": "67Zn", "quadrupole_coupling_size_MHz": 0.261, "highest_NQR_line_MHz": 0.078}, "S1": {"Vzz_1e21_V_per_m2": 0.07, "asymmetry": 0.0, "isotope": "33S", "quadrupole_coupling_size_MHz": 0.117, "highest_NQR_line_MHz": 0.058}, "S2": {"Vzz_1e21_V_per_m2": 0.015, "asymmetry": 0.0, "isotope": "33S", "quadrupole_coupling_size_MHz": 0.025, "highest_NQR_line_MHz": 0.012}, "S3": {"Vzz_1e21_V_per_m2": 0.081, "asymmetry": 0.0, "isotope": "33S", "quadrupole_coupling_size_MHz": 0.136, "highest_NQR_line_MHz": 0.068}, "S4": {"Vzz_1e21_V_per_m2": 0.02, "asymmetry": 0.0, "isotope": "33S", "quadrupole_coupling_size_MHz": 0.033, "highest_NQR_line_MHz": 0.017}, "S5": {"Vzz_1e21_V_per_m2": 0.01, "asymmetry": 0.0, "isotope": "33S", "quadrupole_coupling_size_MHz": 0.016, "highest_NQR_line_MHz": 0.008}, "S6": {"Vzz_1e21_V_per_m2": 0.2, "asymmetry": 0.0, "isotope": "33S", "quadrupole_coupling_size_MHz": 0.336, "highest_NQR_line_MHz": 0.168}, "S7": {"Vzz_1e21_V_per_m2": 0.008, "asymmetry": 0.0, "isotope": "33S", "quadrupole_coupling_size_MHz": 0.013, "highest_NQR_line_MHz": 0.006}, "S8": {"Vzz_1e21_V_per_m2": 0.008, "asymmetry": 0.0, "isotope": "33S", "quadrupole_coupling_size_MHz": 0.013, "highest_NQR_line_MHz": 0.007}, "S9": {"Vzz_1e21_V_per_m2": 0.2, "asymmetry": 0.0, "isotope": "33S", "quadrupole_coupling_size_MHz": 0.34, "highest_NQR_line_MHz": 0.17}, "S10": {"Vzz_1e21_V_per_m2": 0.012, "asymmetry": 0.0, "isotope": "33S", "quadrupole_coupling_size_MHz": 0.021, "highest_NQR_line_MHz": 0.01}, "S11": {"Vzz_1e21_V_per_m2": 0.08, "asymmetry": 0.0, "isotope": "33S", "quadrupole_coupling_size_MHz": 0.134, "highest_NQR_line_MHz": 0.067}, "S12": {"Vzz_1e21_V_per_m2": 0.016, "asymmetry": 0.0, "isotope": "33S", "quadrupole_coupling_size_MHz": 0.026, "highest_NQR_line_MHz": 0.013}, "S13": {"Vzz_1e21_V_per_m2": 0.083, "asymmetry": 0.0, "isotope": "33S", "quadrupole_coupling_size_MHz": 0.139, "highest_NQR_line_MHz": 0.069}, "S14": {"Vzz_1e21_V_per_m2": 0.0}, "S15": {"Vzz_1e21_V_per_m2": 0.195, "asymmetry": 0.0, "isotope": "33S", "quadrupole_coupling_size_MHz": 0.327, "highest_NQR_line_MHz": 0.163}, "S16": {"Vzz_1e21_V_per_m2": 0.0}, "S17": {"Vzz_1e21_V_per_m2": 0.012, "asymmetry": 0.0, "isotope": "33S", "quadrupole_coupling_size_MHz": 0.02, "highest_NQR_line_MHz": 0.01}, "S18": {"Vzz_1e21_V_per_m2": 0.005, "asymmetry": 0.0, "isotope": "33S", "quadrupole_coupling_size_MHz": 0.0092, "highest_NQR_line_MHz": 0.0046}, "S19": {"Vzz_1e21_V_per_m2": 0.008, "asymmetry": 0.0, "isotope": "33S", "quadrupole_coupling_size_MHz": 0.014, "highest_NQR_line_MHz": 0.007}, "S20": {"Vzz_1e21_V_per_m2": 0.198, "asymmetry": 0.0, "isotope": "33S", "quadrupole_coupling_size_MHz": 0.331, "highest_NQR_line_MHz": 0.166}}}, "structure": {"cell": {"a": 3.81, "c": 62.275}, "sites": [["Zn", "1a", 0, 0, 0], ["Zn", "1a", 0, 0, 0.1001], ["Zn", "1a", 0, 0, 0.25], ["Zn", "1a", 0, 0, 0.3501], ["Zn", "1a", 0, 0, 0.5], ["Zn", "1a", 0, 0, 0.65], ["Zn", "1a", 0, 0, 0.8], ["Zn", "1b", "1/3", "2/3", 0.15], ["Zn", "1b", "1/3", "2/3", 0.3], ["Zn", "1b", "1/3", "2/3", 0.45], ["Zn", "1b", "1/3", "2/3", 0.6], ["Zn", "1b", "1/3", "2/3", 0.7001], ["Zn", "1b", "1/3", "2/3", 0.85], ["Zn", "1b", "1/3", "2/3", 0.9501], ["Zn", "1c", "2/3", "1/3", 0.05], ["Zn", "1c", "2/3", "1/3", 0.2], ["Zn", "1c", "2/3", "1/3", 0.4], ["Zn", "1c", "2/3", "1/3", 0.55], ["Zn", "1c", "2/3", "1/3", 0.75], ["Zn", "1c", "2/3", "1/3", 0.9], ["S", "1a", 0, 0, 0.0375], ["S", "1a", 0, 0, 0.1375], ["S", "1a", 0, 0, 0.2874], ["S", "1a", 0, 0, 0.3875], ["S", "1a", 0, 0, 0.5375], ["S", "1a", 0, 0, 0.6875], ["S", "1a", 0, 0, 0.8375], ["S", "1b", "1/3", "2/3", 0.1875], ["S", "1b", "1/3", "2/3", 0.3376], ["S", "1b", "1/3", "2/3", 0.4875], ["S", "1b", "1/3", "2/3", 0.6374], ["S", "1b", "1/3", "2/3", 0.7375], ["S", "1b", "1/3", "2/3", 0.8874], ["S", "1b", "1/3", "2/3", 0.9875], ["S", "1c", "2/3", "1/3", 0.0876], ["S", "1c", "2/3", "1/3", 0.2375], ["S", "1c", "2/3", "1/3", 0.4375], ["S", "1c", "2/3", "1/3", 0.5875], ["S", "1c", "2/3", "1/3", 0.7875], ["S", "1c", "2/3", "1/3", 0.9375]], "relaxed_in": "r²SCAN", "starting_structure": "a calculated one from the Materials Project"}, "ground_state": {"method": "r²SCAN", "program": "dft", "energy_above_hull_meV_per_atom": 0, "magnetic_order": "none"}, "notes_on_the_results": {"notes": ["At S14 and S16, Vzz is under 0.005 in size, and is counted as zero."]}, "run_times": {"this_property": ["r²SCAN single point with electric field gradients (40 atoms, 100 k-points): 38 s on 16 vCPUs (AMD EPYC)."]}}